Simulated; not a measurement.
{"film": "amorphous In–Ga oxide (In:Ga = 1:2)", "defect": "one added H", "series": "Added H atoms in amorphous In–Ga oxide (In:Ga = 1:2), from site to site", "method": "Plane-wave PAW DFT in our DFT code, at the one k-point (¼, ¼, ¼) and at the film's own fixed lattice. r²SCAN found the structures, with the middle of a smooth cutoff at 330 eV in the searches and then at 540 eV. HSE06, DD-PBE0 and HISS are single points at those structures, at 510 eV. DD-PBE0 has 1/ε∞ = 0.284 of exact exchange, by the film's calculated ε∞, and HISS is a double range-separated hybrid. An even number of electrons was relaxed without spin, and then tested for a lower magnetic state in r²SCAN, but in the hybrids only at saddles with a narrow gap. \"HSE06, relaxed\" is no single point, but has each structure converged again in HSE06. At each charge DFT relaxed starting structures about the site, and for a full shell that stayed there a learned potential proposed more. The lowest form at the site was taken, which needn't be the lowest in the cell. Where hops were searched, it then settled, step by step, into any lower minimum that it reaches with its electrons kept, either over less than 0.2 eV or, if that minimum is no hop away, by a way no higher than its lowest hop. Values are for the settled form unless they say otherwise. H was searched throughout one sphere, of radius 3.5 Å about an O, so its forms lie at different places. At +1 it's a hydroxyl. At −1 it was searched as H⁻ on metal, and separately as a hydroxyl beside two electrons that metals trap within 4.2 Å of the H, and a level takes the lower of those in each method unless it says otherwise. That second search mostly began by drawing two metals together as the O between them made way. It had no learned potential, hops or settling, so how fast its form arises is unknown, and charge 0 wasn't started from it. A hop moves an O or H by over 1.5 Å to another site, or changes what an H is bonded to. It keeps any trapped electrons at every minimum and saddle on its way, and in r²SCAN has a barrier back of at least 0.15 eV. Its barrier is r²SCAN's highest saddle over the start, with no zero-point energy or correction for images. Where it has several, those within 0.1 eV of that one were tested too, and some lower ones, as where its prefactor is large. Its rate adds the waiting time over any of them that lengthens the wait by a quarter or more in some method. An untested one may still be the slowest. A rate is along that one way, and counts no time in any minimum but the start. A hop's end may fall further. A single hop may be undone, so these aren't the activation energies of diffusion. Climbing-image nudged elastic bands (NEBs) ran towards the likeliest neighbouring minima. A saddle was sought at each hump, and any that converged was relaxed down both sides, until saddles, or NEBs with no hump, joined the two ends, or a few rounds had run. The lowest hops found are given, with each sort of end in turn. Rates are from harmonic transition-state theory with quantum modes and no thermal expansion, times Skodje and Truhlar's tunnelling factor for a parabolic barrier. A prefactor is one saddle's rate divided by exp(−barrier/kT), so it includes the zero-point energy, which the barrier leaves out. Every method's rate has r²SCAN's prefactor, in which any other mode within 15 cm⁻¹ of zero counts as 15. The modes are the whole cell's, at the lower cutoff. Structures and charges are r²SCAN's. In, Ga and Zn count as bonded to O within 2.65, 2.35 and 2.5 Å, and to H within 2.45, 2.2 and 2.25. A bond to O is broken or made if it passes that by 0.15 Å on both sides. Coordinates are in Å from the O, the vacant site, the H or the middle of two H.", "film's_making": "The film is modelled by 8 cubic, periodic and stoichiometric cells of 180 atoms, with no surface and no hydrogen of their own. A learned potential cooled each from a melt, at 10 K/ps from 1,900 to 700 K, at no pressure. r²SCAN relaxed the cells to zero pressure, though a cube keeps a shear stress of about 1 GPa, and aged them: it put a vacancy (neutral, and +2) or a proton at each O, or a hydride beside each metal atom, relaxed, undid that and relaxed again, and kept any form that was over 0.04 eV lower with no O–O or metal–metal bond. A wider search can still find lower ones. A sputtered or ALD film isn't made so, and its structure may differ.", "known_errors": "At 34 sites r²SCAN's search was repeated with twice the effort and another seed. Of their 50 lowest barriers, 37 stayed within 0.05 eV. The rest moved by a median of 24%, and three several-fold, mostly as the defect began in another form. At the full cutoff and with opposite finite differences, 12 hops' r²SCAN prefactors moved by 0.08 of a decade (root mean square; 20%), but the harmonic approximation itself wasn't tested. Converged again in cells eight times as large, in r²SCAN at the lower cutoff, 61 barriers moved by 0.10 eV (root mean square; 12% of their mean), and most where the defect rearranges the film widely. Nine more had saddles whose filled level lay over r²SCAN's conduction edge or within 0.3 eV of it, and at least four of those ionised. Even with their electrons kept at the defect, the nine fell by 25% on average (17% in HSE06 at those structures), and two by over 75%. At the same structures, 31 r²SCAN barriers differed in VASP by 0.05 eV (root mean square; 6%). Against the RPA at the same structures, 36 barriers of defects with H were on average 12% lower in r²SCAN, and 7 to 8% in HSE06 and DD-PBE0, while HISS's scattered by 12%. For 24 of bare vacancies, the root mean square difference was 5% in HSE06 and DD-PBE0, 10% in r²SCAN and 14% in HISS. ", "lab_check": "We found no measurement of single hops in a film, or of H⁻'s, so only H⁺'s long-range diffusion was tested. For H⁺ in crystalline In₂O₃, HSE06's diffusivity at 450 °C was 6 times the measured one, within our bar of 30 times, but its activation energy was 44% (0.21 eV) too high, which misses our bar of 25%. In amorphous InGaZnO₄, HSE06's diffusivity (a geometric mean of eight cells) was off from four measured ones by a factor of 12 (from the logarithms' root mean square), within the bar of 30, being about 12 times too low at 100 °C and 19 times too high at 400. Its activation energy was 54% (0.44 eV) over the slope through those four, which misses the bar of 25%, and the other methods' were 46 to 68% over. The search was widened after the first comparison, in which HSE06 had a factor of 14 and 61%. The four are from one study, by way of a later paper's figure, of films rich in H whose ratio we took to be 1:1:1, and don't lie on one line: deuterium's slope up to 200 °C is 0.89 eV, and H's from 300 °C is 1.29. In crystalline ZnO, where we set no bar as measured slopes disagree, HSE06's diffusivity at 300 °C was about 85 times two measured ones, which traps may lower. Models of films' anneals and transistors' drift that were built on like calculations have missed their tests against measurements.", "cell": {"atoms": "In24 Ga48 O108", "side_Å": 13.1, "film's_density_g/cm³": 5.82}, "site": "cell 4, site 120, an O that was chosen at random, apart from its cell's others", "charges": [{"charge": "+1", "start": {"hydrogen_is": "a hydroxyl", "hydrogen": [{"nearest_O_Å": 0.994, "next_O_Å": 1.68, "between_those_O_Å": 2.64, "nearest_O's_metals": "Ga at 1.86 Å (4 O), Ga at 1.88 Å (5 O)", "Bader_charge_e": 0.66}]}, "search": "38 relaxations at neighbouring places, 132 NEBs and 143 saddles, after pooling with another search in this cell", "hops": [{"hop": "the proton moves to another O", "saddles_on_the_way": 4, "at_the_highest": "a rearrangement on the way", "H_moves_Å": [1.52], "film's_change": {"furthest_move": "Ga by 1.19 Å", "move_over_0.5_Å": "1 Ga and 3 O", "bonds_broken": "3 Ga–O", "bonds_made": "2 In–O and 2 Ga–O"}, "saddle": {"its_unstable_mode_moves_most": "O", "hydrogen": [{"nearest_O_Å": 1.029, "next_O_Å": 1.58, "between_those_O_Å": 2.58, "nearest_O's_metals": "Ga at 1.88 Å (4 O), Ga at 1.91 Å (5 O)", "Bader_charge_e": 0.65}], "moving_O's_metals": "Ga at 1.84 Å (4 O), In at 2.04 Å (6 O)", "atoms_within_3.5_Å_of_the_moving_O_xyz": "O 0.00 0.00 0.00; H 1.16 0.92 0.53; Ga -1.64 0.82 0.21; In 0.58 -1.91 -0.43; O 1.93 1.61 0.59; O -1.19 2.07 -1.08; O -1.50 1.07 2.07; O 2.37 -1.37 0.56; O -0.69 -2.32 1.41; Ga -0.61 1.10 -2.59; In -0.68 -0.72 2.75; O -3.03 -0.51 0.04; O -1.44 -2.56 -1.17; O 1.23 1.72 -2.42; Ga 1.85 2.61 -1.00; O -0.11 -0.58 -3.35", "imaginary_wavenumber_cm⁻¹": 76}, "end": {"hydrogen_is": "a hydroxyl", "hydrogen": [{"nearest_O_Å": 1.002, "next_O_Å": 1.7, "between_those_O_Å": 2.7, "nearest_O's_metals": "Ga at 1.97 Å (5 O), In at 2.09 Å (6 O)", "Bader_charge_e": 0.64}]}, "end_over_the_start_eV": {"r²SCAN": 0.45, "HSE06": 0.51, "DD-PBE0": 0.52, "HISS": 0.55}, "barrier_eV": {"r²SCAN": 0.63, "HSE06": 0.68, "DD-PBE0": 0.7, "HISS": 0.73}, "barrier's_range_across_methods": {"eV": 0.11, "percent_of_their_mean": 16}, "zero-point_change_eV": -0.03, "other_saddles_that_slow_it": [{"over_r²SCAN's_highest_eV": {"r²SCAN": -0.02, "HSE06": 0.01, "DD-PBE0": 0.03, "HISS": 0.09}, "imaginary_wavenumber_cm⁻¹": 643, "zero-point_change_eV": -0.12, "prefactor_THz": {"100 °C": 120.0, "250 °C": 46.0, "400 °C": 28.0}}], "rates": {"100 °C": {"prefactor_THz": 3.4, "log10_of_the_rate_per_second": {"r²SCAN": 4.1, "HSE06": 3.3, "DD-PBE0": 3.1, "HISS": 2.5}, "range_in_decades": 1.6, "H's_rate_over_D's": 1.3}, "250 °C": {"prefactor_THz": 2.7, "log10_of_the_rate_per_second": {"r²SCAN": 6.4, "HSE06": 5.8, "DD-PBE0": 5.7, "HISS": 5.2}, "range_in_decades": 1.2, "H's_rate_over_D's": 1.2}, "400 °C": {"prefactor_THz": 2.4, "log10_of_the_rate_per_second": {"r²SCAN": 7.7, "HSE06": 7.2, "DD-PBE0": 7.1, "HISS": 6.8}, "range_in_decades": 0.9, "H's_rate_over_D's": 1.2}}, "notes": ["At the saddle, relaxing in HSE06 led to another structure, with a move of 0.6 Å, so that has no value.", "At the end, relaxing in HSE06 led to another structure, with a move of 0.6 Å, so that has no value.", "Its rates, and H's over D's (in r²SCAN), count the other saddle given too, while the barrier and the prefactor beside them are those of r²SCAN's highest alone. A height over it is from single points at both saddles, as the search left them, with spin tested only at a narrow gap."]}, {"hop": "the proton moves to another O", "saddles_on_the_way": 4, "H_moves_Å": [0.52], "film's_change": {"furthest_move": "Ga by 1.51 Å", "move_over_0.5_Å": "2 Ga, 6 O and 1 In", "bonds_broken": "1 In–O and 5 Ga–O", "bonds_made": "1 In–O and 4 Ga–O"}, "saddle": {"its_unstable_mode_moves_most": "H", "hydrogen": [{"nearest_O_Å": 1.231, "next_O_Å": 1.25, "between_those_O_Å": 2.47, "nearest_O's_metals": "Ga at 1.99 Å (5 O), Ga at 2.00 Å (4 O), Ga at 2.05 Å (4 O)", "Bader_charge_e": 0.63}], "atoms_within_3.5_Å_of_the_moving_H_xyz": "H 0.00 0.00 0.00; O -0.39 1.16 -0.09; O 0.29 -1.21 -0.11; Ga 1.50 -1.30 -1.58; Ga -2.40 0.83 -0.31; O -2.18 -0.53 -1.51; Ga -0.13 2.20 -1.78; Ga 0.64 -2.33 1.54; Ga 0.21 2.73 0.99; In -1.33 -2.35 -1.26; O 1.27 1.72 2.28; O 2.98 0.93 0.01; O -0.80 -1.67 2.62; O 1.91 0.17 -2.66; O 2.42 -1.71 1.47; O -3.11 0.61 1.35; O -0.58 1.19 -3.18", "imaginary_wavenumber_cm⁻¹": 961}, "end": {"hydrogen_is": "a hydroxyl", "hydrogen": [{"nearest_O_Å": 1.003, "next_O_Å": 1.73, "between_those_O_Å": 2.7, "nearest_O's_metals": "Ga at 1.94 Å (4 O), Ga at 2.07 Å (5 O), In at 2.32 Å (6 O)", "Bader_charge_e": 0.64}]}, "end_over_the_start_eV": {"r²SCAN": 0.5, "HSE06": 0.48, "DD-PBE0": 0.48, "HISS": 0.47, "HSE06, relaxed": 0.49}, "barrier_eV": {"r²SCAN": 0.68, "HSE06": 0.71, "DD-PBE0": 0.74, "HISS": 0.79, "HSE06, relaxed": 0.72}, "barrier's_range_across_methods": {"eV": 0.11, "percent_of_their_mean": 15}, "zero-point_change_eV": -0.11, "rates": {"100 °C": {"prefactor_THz": 77.0, "log10_of_the_rate_per_second": {"r²SCAN": 4.7, "HSE06": 4.3, "DD-PBE0": 3.9, "HISS": 3.2, "HSE06, relaxed": 4.2}, "range_in_decades": 1.5, "H's_rate_over_D's": 3.7}, "250 °C": {"prefactor_THz": 26.0, "log10_of_the_rate_per_second": {"r²SCAN": 6.9, "HSE06": 6.6, "DD-PBE0": 6.3, "HISS": 5.8, "HSE06, relaxed": 6.5}, "range_in_decades": 1.1, "H's_rate_over_D's": 2.6}, "400 °C": {"prefactor_THz": 15.0, "log10_of_the_rate_per_second": {"r²SCAN": 8.1, "HSE06": 7.9, "DD-PBE0": 7.7, "HISS": 7.3, "HSE06, relaxed": 7.8}, "range_in_decades": 0.8, "H's_rate_over_D's": 2.2}}}, {"hop": "the proton moves to another O", "saddles_on_the_way": 5, "H_moves_Å": [1.85], "film's_change": {"furthest_move": "Ga by 1.78 Å", "move_over_0.5_Å": "3 Ga, 6 O and 1 In", "bonds_broken": "1 In–O and 7 Ga–O", "bonds_made": "1 In–O and 5 Ga–O"}, "saddle": {"its_unstable_mode_moves_most": "H", "hydrogen": [{"nearest_O_Å": 1.2, "next_O_Å": 1.28, "between_those_O_Å": 2.42, "nearest_O's_metals": "Ga at 1.84 Å (4 O), Ga at 1.91 Å (4 O)", "Bader_charge_e": 0.63}], "atoms_within_3.5_Å_of_the_moving_H_xyz": "H 0.00 0.00 0.00; O 0.83 0.33 0.80; O -0.78 0.20 -1.00; Ga -0.44 1.98 -0.81; Ga 2.39 1.05 -0.03; Ga 0.71 -0.06 2.60; O 2.57 -0.11 -1.45; O 1.34 2.60 -0.69; Ga -2.54 -0.20 -1.65; O -1.60 2.57 0.44; O -0.04 -2.70 -1.55; O -1.04 0.47 2.96; O -1.17 -2.80 1.20; Ga -1.97 1.85 2.10; O 2.06 -2.79 0.07; Ga 0.29 -3.47 0.10", "imaginary_wavenumber_cm⁻¹": 1037}, "end": {"hydrogen_is": "a hydroxyl", "hydrogen": [{"nearest_O_Å": 0.987, "next_O_Å": 1.94, "between_those_O_Å": 2.75, "nearest_O's_metals": "Ga at 1.88 Å (4 O), Ga at 2.00 Å (4 O)", "Bader_charge_e": 0.64}]}, "end_over_the_start_eV": {"r²SCAN": 1.14, "HSE06": 1.14, "DD-PBE0": 1.14, "HISS": 1.1, "HSE06, relaxed": 1.14}, "barrier_eV": {"r²SCAN": 1.31, "HSE06": 1.31, "DD-PBE0": 1.32, "HISS": 1.3, "HSE06, relaxed": 1.31}, "barrier's_range_across_methods": {"eV": 0.02, "percent_of_their_mean": 1}, "zero-point_change_eV": -0.09, "rates": {"100 °C": {"prefactor_THz": 57.0, "log10_of_the_rate_per_second": {"r²SCAN": -4.0, "HSE06": -3.9, "DD-PBE0": -4.1, "HISS": -3.8, "HSE06, relaxed": -4.0}, "range_in_decades": 0.3, "H's_rate_over_D's": 4.0}, "250 °C": {"prefactor_THz": 21.0, "log10_of_the_rate_per_second": {"r²SCAN": 0.7, "HSE06": 0.7, "DD-PBE0": 0.6, "HISS": 0.8, "HSE06, relaxed": 0.7}, "range_in_decades": 0.2, "H's_rate_over_D's": 2.7}, "400 °C": {"prefactor_THz": 12.0, "log10_of_the_rate_per_second": {"r²SCAN": 3.3, "HSE06": 3.3, "DD-PBE0": 3.2, "HISS": 3.4, "HSE06, relaxed": 3.3}, "range_in_decades": 0.1, "H's_rate_over_D's": 2.2}}}]}, {"charge": "−1", "start": {"hydrogen_is": "H on metal", "hydrogen": [{"nearest_O_Å": 2.561, "its_metals": "Ga at 1.54 Å (3 O)", "Bader_charge_e": -0.38}]}, "search": "43 relaxations at neighbouring places, 22 NEBs and 24 saddles", "ionising": "It can give electrons to the conduction band, as it becomes a hydroxyl. In r²SCAN the lowest such way found has its top 1.10 eV over the start. That is only an upper bound, and has no rate, since the band lies well over its true edge at this k-point.", "hops": [{"hop": "H moves among the metals", "saddles_on_the_way": 2, "at_the_highest": "a rearrangement on the way", "H_moves_Å": [1.77], "film's_change": {"furthest_move": "O by 1.14 Å", "move_over_0.5_Å": "6 O and 1 In", "bonds_broken": "4 Ga–O", "bonds_made": "2 In–O and 3 Ga–O"}, "saddle": {"its_unstable_mode_moves_most": "O", "hydrogen": [{"nearest_O_Å": 2.4, "its_metals": "Ga at 1.59 Å (4 O)", "Bader_charge_e": -0.42}], "moving_O's_metals": "Ga at 1.81 Å (4 O), Ga at 1.92 Å (5 O), Ga at 2.11 Å (4 O)", "atoms_within_3.5_Å_of_the_moving_O_xyz": "O 0.00 0.00 0.00; Ga -1.71 0.35 -0.49; Ga 1.60 -0.60 -0.88; Ga 0.19 1.99 0.68; H 1.68 1.54 1.02; O -1.09 2.07 -0.90; Ga 0.49 -2.05 1.47; O 2.08 -1.20 0.92; O -0.41 -0.79 2.47; O 0.27 -1.67 -2.04; O 2.55 0.94 -1.45; O -2.91 0.52 0.86; O -2.34 -0.15 -2.15; O -0.21 -3.29 0.20; O -1.19 2.77 1.72", "imaginary_wavenumber_cm⁻¹": 40}, "end": {"hydrogen_is": "H on metal", "hydrogen": [{"nearest_O_Å": 2.428, "its_metals": "Ga at 1.53 Å (3 O)", "Bader_charge_e": -0.36}]}, "end_over_the_start_eV": {"r²SCAN": 0.52, "HSE06": 0.41, "DD-PBE0": 0.4, "HISS": 0.37, "HSE06, relaxed": 0.43}, "barrier_eV": {"r²SCAN": 0.86, "HSE06": 0.77, "DD-PBE0": 0.77, "HISS": 0.78, "HSE06, relaxed": 0.8}, "barrier's_range_across_methods": {"eV": 0.08, "percent_of_their_mean": 11}, "zero-point_change_eV": 0.02, "rates": {"100 °C": {"prefactor_THz": 0.32, "log10_of_the_rate_per_second": {"r²SCAN": 0.0, "HSE06": 1.1, "DD-PBE0": 1.1, "HISS": 1.0, "HSE06, relaxed": 0.7}, "range_in_decades": 1.1, "H's_rate_over_D's": 1.1}, "250 °C": {"prefactor_THz": 0.34, "log10_of_the_rate_per_second": {"r²SCAN": 3.3, "HSE06": 4.1, "DD-PBE0": 4.1, "HISS": 4.0, "HSE06, relaxed": 3.8}, "range_in_decades": 0.8, "H's_rate_over_D's": 1.1}, "400 °C": {"prefactor_THz": 0.34, "log10_of_the_rate_per_second": {"r²SCAN": 5.1, "HSE06": 5.7, "DD-PBE0": 5.8, "HISS": 5.7, "HSE06, relaxed": 5.6}, "range_in_decades": 0.6, "H's_rate_over_D's": 1.0}}}, {"hop": "H moves among the metals", "saddles_on_the_way": 3, "H_moves_Å": [3.56], "film's_change": {"furthest_move": "O by 0.96 Å", "move_over_0.5_Å": "5 O, 1 In and 1 Ga", "bonds_broken": "2 Ga–O", "bonds_made": "3 Ga–O"}, "saddle": {"its_unstable_mode_moves_most": "H", "hydrogen": [{"nearest_O_Å": 2.354, "its_metals": "In at 1.82 Å (4 O)", "Bader_charge_e": -0.4}], "atoms_within_3.5_Å_of_the_moving_H_xyz": "H 0.00 0.00 0.00; In 0.96 1.49 -0.39; O 0.08 1.63 1.69; Ga -1.49 0.53 1.75; O 1.23 -2.17 -0.03; O 0.29 0.93 -2.40; O -2.54 -0.79 0.91; Ga 0.85 -1.00 -2.74; O -2.53 1.00 -1.44; Ga -0.22 -3.10 0.59; Ga -1.47 0.34 -2.79; O -1.05 -1.45 -2.62; In 2.65 -1.34 1.26; Ga 1.28 0.70 2.97; O 1.05 -1.11 3.02; O 2.58 -0.84 -2.03; O 3.02 1.71 -0.44", "imaginary_wavenumber_cm⁻¹": 124}, "end": {"hydrogen_is": "H on metal", "hydrogen": [{"nearest_O_Å": 2.287, "its_metals": "In at 1.79 Å (4 O), In at 1.91 Å (5 O)", "Bader_charge_e": -0.41}]}, "end_over_the_start_eV": {"r²SCAN": 0.49, "HSE06": 0.5, "DD-PBE0": 0.52, "HISS": 0.61, "HSE06, relaxed": 0.52}, "barrier_eV": {"r²SCAN": 0.86, "HSE06": 0.88, "DD-PBE0": 0.92, "HISS": 1.08, "HSE06, relaxed": 0.91}, "barrier's_range_across_methods": {"eV": 0.22, "percent_of_their_mean": 23}, "zero-point_change_eV": -0.09, "rates": {"100 °C": {"prefactor_THz": 130.0, "log10_of_the_rate_per_second": {"r²SCAN": 2.5, "HSE06": 2.2, "DD-PBE0": 1.7, "HISS": -0.5, "HSE06, relaxed": 1.9}, "range_in_decades": 2.9, "H's_rate_over_D's": 1.5}, "250 °C": {"prefactor_THz": 78.0, "log10_of_the_rate_per_second": {"r²SCAN": 5.6, "HSE06": 5.4, "DD-PBE0": 5.0, "HISS": 3.5, "HSE06, relaxed": 5.2}, "range_in_decades": 2.1, "H's_rate_over_D's": 1.3}, "400 °C": {"prefactor_THz": 60.0, "log10_of_the_rate_per_second": {"r²SCAN": 7.3, "HSE06": 7.2, "DD-PBE0": 6.9, "HISS": 5.7, "HSE06, relaxed": 7.0}, "range_in_decades": 1.6, "H's_rate_over_D's": 1.2}}}]}], "note_on_the_runs": "A run of rough relaxations has up to four, with the time of all and the steps of the longest.", "run_times": ["rough r²SCAN relaxations of a search, in our DFT code, 17 runs (181 atoms): 59 to 491 s each on 8 vCPUs (AMD EPYC, Intel Xeon).", "rough r²SCAN bands, with their saddles and descents, in our DFT code, 141 runs (181 atoms): 85 to 3,835 s each on 8 vCPUs (AMD EPYC, AMD EPYC 9755, AMD EPYC 9845, Intel Xeon).", "rough r²SCAN bands, with their saddles and descents, in our DFT code, 13 runs (181 atoms): 717 to 5,189 s each on 4 vCPUs (AMD EPYC, Intel Xeon).", "a rough r²SCAN saddle and its descents, in our DFT code (181 atoms): 508 s on 4 vCPUs (Intel Xeon).", "r²SCAN saddle search and single point, in our DFT code, 6 runs (181 atoms): 254 to 1,038 s each on 8 vCPUs (AMD EPYC, Intel Xeon).", "single points in HSE06, DD-PBE0, HISS, with the search for lower states, in our DFT code, 10 runs (181 atoms): 42 to 95 s each on one H100.", "HSE06 saddle search and single point, in our DFT code, 5 runs (181 atoms): 31 to 86 s each on one H100.", "r²SCAN relaxation and single point, in our DFT code, 5 runs (181 atoms): 257 to 837 s each on 8 vCPUs (AMD EPYC, Intel Xeon).", "HSE06 relaxation and single point, in our DFT code, 5 runs (181 atoms): 23 to 28 s each on one H100.", "the whole cell's rough r²SCAN force constants, by finite differences, in our DFT code, 8 runs (181 atoms): 192 to 262 s each on one H100.", "rough r²SCAN relaxations of a search, in our DFT code, 6 runs (181 atoms): 215 to 2,294 s each on 4 vCPUs (AMD EPYC, Intel Xeon).", "single points in r²SCAN, HSE06, DD-PBE0, HISS, with the search for lower states, in our DFT code, 2 runs (181 atoms): 46 s each on one H100."]}